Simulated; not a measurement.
{"formula": "AgCu2AsS4", "space_group": "I-42m", "property": "electronic permittivity and Born charges", "method": {"name": "HSE06 perturbation theory, with the ions held, on the structure from r²SCAN", "program": "dft", "known_error": "In our tests of HSE06 on 19 crystals without moments, the electronic permittivity was typically 2% from the measured one, and at worst 35% too low."}, "notes": ["The structure's stability wasn't tested in HSE06.", "The remaining notes are on the crystal's structure and ground state.", "r²SCAN puts Cu's and Ag's filled d levels too high, so such a compound's gap is typically 0.6 to 1.1 eV too narrow, and can close."], "caution": "Some of these results are doubtful; see the notes after them.", "structure": {"cell": {"a": 5.53, "c": 10.172}, "sites": [["Ag", "2a", 0, 0, 0], ["Cu", "4d", 0, 0.5, 0.25], ["As", "2b", 0, 0, 0.5], ["S", "8i", 0.2265, 0.2265, 0.3661]], "relaxed_in": "r²SCAN", "starting_structure": "a calculated one from the Alexandria database"}, "values": {"electronic_permittivity": null, "refractive_index": null, "principal_refractive_indices": null, "birefringence": null, "reflectance_below_the_gap": null, "electronic_polarisability_Å3_per_formula_unit": null, "electronic_permittivity_tensor": null, "born_charges_e": null}, "ground_state": {"method": "r²SCAN", "program": "dft", "energy_above_hull_meV_per_atom": 21, "magnetic_order": "none"}, "notes_on_the_results": {"notes": ["The numbers that follow are only as calculated, and are too unsure to count as results. The response to a field didn't converge with the k-points of our usual mesh, and no finer one was run.", "Electronic permittivity ε∞, with the ions held: 7.72 in the plane of a and b and 8.34 along c, with a mean of 7.93. Well below the gap and above the vibrations, the mean gives a refractive index of 2.815, and the birefringence is 0.110, with the higher index for a field along c.", "Born charges in e, as means over directions: Ag +1.05 (principal values +0.80, +1.18 and +1.18), Cu +0.82, As +2.67 (principal values +2.48, +2.48 and +3.06), S −1.34 (principal values −1.83, −1.24 and −0.96).", "Where the gap without exact exchange is narrow or closed, as it is here, HSE06's electronic permittivity can be far off."]}, "run_times": {"this_property": ["HSE06 single point (8 atoms, 75 k-points): 15 s on 16 vCPUs (AMD EPYC).", "HSE06 DFPT permittivity and Born charges with their ground state (8 atoms, 75 k-points): 10 min on 16 vCPUs (AMD EPYC).", "Together these used 2.8 vCPU-hours."]}}